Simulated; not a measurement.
{"formula": "Sb11S18", "space_group": "P1", "property": "Bader charges", "method": {"name": "r²SCAN+rVV10, with Bader's analysis of the density", "program": "our DFT code", "known_error": "In our tests on over 100 crystals, our DFT code's and VASP's mean charges of an element differed by 0.01 e in the median, and by about 0.3 e at most, in perchlorates, where our DFT code's match a calculation with all the electrons."}, "notes": ["Sites are numbered by element in the order of the structure's list, and are given only where an element's atoms differ by 0.05 e or more.", "A Bader charge is not an oxidation state: in a salt it's usually smaller, and in an alloy it also counts how the atoms share the space.", "Our own script averages the atoms' charges, and gives any maximum of the density on a bond between two like atoms of a non-metal or metalloid to those atoms.", "Electrons between the atoms, as in an electride, count as an atom's unless the density has a maximum there.", "The values leave out spin–orbit coupling."], "caution": "The crystal's structure or ground state is in some doubt; see the notes after the results.", "values": {"mean_charges_e": {"Sb": 1.3, "S": -0.8}, "charges_of_unlike_sites_e": {"Sb1": 1.28, "Sb2": 1.26, "Sb3": 1.63, "Sb4": 1.27, "Sb5": 1.29, "Sb6": 1.27, "Sb7": 1.26, "Sb8": 1.28, "Sb9": 1.26, "Sb10": 1.25, "Sb11": 1.27, "S1": -0.67, "S2": -0.79, "S3": -0.75, "S4": -0.76, "S5": -0.8, "S6": -0.82, "S7": -0.9, "S8": -0.87, "S9": -0.79, "S10": -0.78, "S11": -0.8, "S12": -0.8, "S13": -0.74, "S14": -0.67, "S15": -0.9, "S16": -0.89, "S17": -0.82, "S18": -0.79}, "mean_basin_volumes_Å3": {"Sb": 21.2, "S": 27.8}}, "structure": {"cell": {"a": 6.641, "b": 7.937, "c": 15.175, "alpha": 75.84, "beta": 80.99, "gamma": 72.31}, "sites": [["Sb", "1a", 0, 0, 0], ["Sb", "1a", -0.0117, 0.7154, 0.2305], ["Sb", "1a", 0.0585, 0.1747, 0.1994], ["Sb", "1a", 0.1791, 0.3671, 0.6889], ["Sb", "1a", 0.1861, 0.8898, 0.6675], ["Sb", "1a", 0.3723, 0.2019, 0.4107], ["Sb", "1a", 0.6087, 0.9483, 0.8194], ["Sb", "1a", 0.6215, 0.473, 0.8041], ["Sb", "1a", 0.7425, 0.7859, 0.5426], ["Sb", "1a", 0.7582, 0.3037, 0.5331], ["Sb", "1a", 0.9584, 0.5199, 0.9929], ["S", "1a", 0.1877, 0.8828, 0.2944], ["S", "1a", 0.2073, 0.6947, 0.0844], ["S", "1a", 0.244, 0.1711, 0.0534], ["S", "1a", 0.2981, 0.3174, 0.248], ["S", "1a", 0.3376, 0.2508, 0.8427], ["S", "1a", 0.3422, 0.7741, 0.8431], ["S", "1a", 0.4512, 0.0751, 0.6202], ["S", "1a", 0.446, 0.6193, 0.6076], ["S", "1a", 0.6408, 0.3778, 0.3777], ["S", "1a", 0.617, 0.9046, 0.3906], ["S", "1a", 0.6826, 0.8459, 0.9839], ["S", "1a", 0.6889, 0.3702, 0.9665], ["S", "1a", 0.7822, 0.031, 0.151], ["S", "1a", 0.7885, 0.4664, 0.1542], ["S", "1a", 0.9181, 0.6427, 0.7531], ["S", "1a", 0.9167, 0.1863, 0.7373], ["S", "1a", 1.0046, 0.5029, 0.4931], ["S", "1a", 1.0288, 1.012, 0.5072]], "relaxed_in": "r²SCAN+rVV10", "starting_structure": "a calculated one from the Alexandria database"}, "ground_state": {"method": "r²SCAN+rVV10", "program": "our DFT code", "energy_above_hull_meV_per_atom": 84, "magnetic_order": "none"}, "notes_on_the_results": {"notes": ["The remaining notes are on the crystal's structure and ground state.", "The crystal's relaxation moved far from the starting structure.", "The ground state's Fermi level lies about 0.8 eV below a gap of about 0.5 eV, with 3 holes between them for every 29 atoms."]}, "run_times": {"this_property": ["Our DFT code, r²SCAN+rVV10 single point with Bader charges (29 atoms, 144 k-points): 2.1 min on 16 vCPUs (AMD EPYC)."]}}